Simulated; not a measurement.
{"material": "amorphous SiO₂/largely crystalline HfO₂ with an oxide layer of 75% Zr and 25% Hg", "family": "dipole layers between amorphous silica and largely crystalline hafnia", "design": {"dopant": "Zr", "codopant": "Hg", "share": 25}, "added_cations_1e14_per_cm2": {"Hg": 1.81, "Zr": 5.44}, "method": "Learned potentials made this structure. NEP89 quenched the two films, and PET-MAD relaxed them, and then, with every mass set to 25 u, melted the middle of the stack at 5000 K, held it at 3200 K for 4.5 ps, cooled it to 1400 K in 9 ps and then to 100 K, and relaxed it. r²SCAN at 500 eV (PAW, Γ point, dipole correction) then relaxed it for up to 12 steps, towards 0.12 eV/Å. Atoms tagged 0 stayed where the potentials put them, and those tagged 2 moved as one body. The undoped stacks' and crystalline oxides' values were calculated beforehand in the DFT code, with the same PAW files. A threshold shift is the vacuum step of a blank, which is the same stack with a layer of HfO₂, less this stack's.", "check_against_measurements": "This method missed its check: for six elements, differences between mean shifts were 0.32 V off, where 0.25 was allowed and predicting no change gives 0.44. That supports a large change's direction, and not its size. The other quantities are unchecked. No measured shift was compared for Hg. No measured shift was compared for Zr.", "limits": "There is no silicon channel, gate metal or fixed charge, and the layer was put at the interface by hand. The potentials have no explicit long-range electrostatics. PET-MAD's energies favour large dipoles more than r²SCAN's do, so it probably exaggerates differences between layers. The slab's free faces can set its gap. The melt's height is fixed by an assumed volume for each oxide, which the added thickness mostly repeats.", "note": "This is one small glass. Its step scatters from glass to glass by 0.6 to 1.2 V, depending on the layer, so only the mean of many is a prediction. A state's shares are as the DFT code divides it among the atoms, and another division would give other shares.", "zero_of_the_shifts": "The blank only adds HfO₂ to HfO₂, which should shift nothing, yet its vacuum step lies 0.26 ± 0.05 V from that of the stack with no layer, for an unknown cause. So the zero of these shifts is unsure by about that much, and those from the blank were mostly more negative than the measured ones.", "threshold_shift_of_all_cells_V": {"mean": -0.465, "standard_error": 0.078, "cells": 104, "mean_from_the_stack_with_no_layer": -0.166}, "r2SCAN": {"vacuum_step_hafnia_less_silica_eV": 1.318, "slab_gap_eV": 0.752, "highest_filled_state_shares": {"Si": 0.0, "O": 0.94, "Hf": 0.04, "Zr": 0.02, "Hg": 0.0}, "lowest_empty_state_shares": {"Si": 0.14, "O": 0.45, "Hf": 0.0, "Zr": 0.01, "Hg": 0.4}, "threshold_shift_V": -3.113, "largest_force_left_eV_per_angstrom": 0.065, "dopants": {"Hg": {"effective_coordination_number": 2.16, "oxygen_bond_angstrom": 2.058, "share_of_its_oxygens_on_Si": 0.75, "share_of_its_oxygens_on_Hf": 0.25}, "Zr": {"effective_coordination_number": 4.86, "oxygen_bond_angstrom": 2.038, "share_of_its_oxygens_on_Si": 0.28, "share_of_its_oxygens_on_Hf": 0.68}}, "Si_O_Si_bridges": 41, "oxygens_on_one_Si": 13, "O_O_bonds": 0}, "structure_from_the_learned_potentials": {"cell_angstrom": [10.5, 10.5, 29.0], "elements": "Si O O Si O O Si O O O O O O O O O O O Si Si O Si O O O O Si Si O O Si O O Si Si O Si O Si Si O O O O Si Si O O O O O O O Si Si O O O Si Si Si O O Si O O O Si O O O Si O O O O Hf O O O O Hf O O O O Hf O O O O O O Hf O Hf O O Hf O O O O Hf Hf Hf Hf Hf O Hf Hf Hf Hf O Hf Hf Hf O Hf O O O O Hf O Hf O O O O O O O O O O Hf O O Hf O Hf O O O Zr O Hg Zr O Zr Zr O O O O O Zr O O Hg Zr O O O O", "tags": "0010011010001101100100001001101110110010011110000110110111001001011101011112112111121122221212222122122211212111212211221112211122121222112221121111111111111111111111", "positions_angstrom": [[9.808, 4.388, 6.027], [6.827, 3.411, 7.821], [10.485, 7.214, 11.684], [0.954, 9.727, 6.474], [6.502, 7.398, 5.479], [4.97, 6.722, 9.891], [2.938, 4.454, 9.167], [2.878, 5.903, 8.383], [8.83, 7.729, 9.753], [0.759, 0.532, 5.489], [5.803, 4.938, 6.031], [9.678, 7.114, 7.482], [2.69, 7.277, 16.233], [1.282, 8.719, 13.501], [9.866, 4.404, 7.642], [3.177, 8.435, 9.178], [8.854, 0.482, 13.971], [4.779, 7.23, 7.316], [6.358, 0.833, 6.463], [7.423, 0.902, 10.435], [8.28, 4.0, 5.633], [10.03, 7.358, 5.919], [0.396, 3.266, 5.534], [7.738, 0.859, 7.361], [4.769, 5.47, 12.242], [0.888, 8.255, 5.793], [6.811, 3.658, 6.224], [9.988, 8.476, 10.75], [2.869, 9.915, 11.45], [4.859, 0.7, 7.179], [0.015, 3.588, 8.826], [3.054, 10.134, 16.197], [7.105, 6.338, 11.816], [3.263, 0.778, 7.613], [5.858, 3.36, 9.119], [2.896, 4.53, 10.765], [3.914, 7.117, 8.659], [10.159, 9.804, 7.496], [8.219, 10.102, 15.196], [6.037, 6.415, 6.674], [4.265, 3.652, 8.64], [8.159, 8.578, 14.618], [6.324, 1.981, 9.832], [1.592, 3.614, 8.763], [3.176, 5.108, 12.282], [0.844, 1.93, 6.339], [7.196, 6.24, 7.832], [6.655, 10.052, 5.482], [10.175, 5.834, 5.353], [2.861, 3.985, 13.391], [9.805, 3.632, 10.214], [2.39, 1.992, 6.902], [0.784, 9.163, 9.984], [9.355, 0.478, 12.437], [7.415, 8.677, 5.876], [8.197, 1.46, 11.748], [6.247, 4.506, 10.2], [2.891, 0.584, 9.196], [9.21, 0.554, 8.008], [8.287, 7.394, 8.251], [5.734, 5.833, 11.013], [6.299, 2.237, 5.618], [8.869, 8.301, 5.231], [2.399, 9.652, 9.963], [10.222, 1.77, 7.539], [4.083, 2.514, 15.363], [6.577, 10.058, 10.699], [3.369, 3.914, 14.984], [7.6, 8.695, 7.518], [8.81, 0.612, 9.536], [2.43, 9.941, 7.143], [1.03, 7.208, 13.012], [6.223, 2.64, 20.027], [0.975, 5.141, 18.173], [7.749, 5.41, 18.24], [6.216, 8.958, 23.757], [4.472, 1.475, 19.619], [2.712, 2.704, 19.999], [2.718, 8.96, 23.759], [2.741, 5.402, 20.073], [9.658, 5.401, 20.047], [0.904, 6.057, 16.162], [4.635, 8.215, 17.787], [4.462, 6.555, 21.755], [2.597, 7.855, 19.416], [1.427, 1.296, 14.676], [4.461, 2.557, 23.331], [9.714, 6.519, 23.716], [0.964, 9.28, 21.946], [2.714, 3.706, 23.769], [4.488, 5.553, 18.012], [6.212, 1.264, 23.702], [0.6, 7.746, 17.626], [2.715, 10.395, 22.226], [0.957, 1.309, 21.746], [6.216, 10.395, 22.229], [4.46, 1.304, 21.746], [5.276, 7.886, 14.442], [9.716, 10.399, 22.232], [9.716, 8.962, 23.764], [0.919, 10.338, 18.032], [4.465, 9.278, 21.94], [7.965, 1.308, 21.75], [4.466, 7.811, 23.336], [2.468, 8.808, 17.56], [8.102, 1.666, 19.638], [0.962, 2.557, 23.336], [1.13, 1.331, 19.6], [6.209, 3.706, 23.759], [0.846, 6.637, 19.597], [7.94, 6.801, 19.627], [9.412, 4.166, 17.908], [7.967, 7.811, 23.336], [4.083, 0.193, 13.779], [6.213, 5.146, 22.235], [2.713, 5.146, 22.241], [4.394, 6.842, 19.616], [7.724, 2.94, 18.048], [0.965, 7.813, 23.341], [9.712, 1.266, 23.707], [6.096, 5.422, 20.155], [2.82, 0.158, 20.036], [6.694, 0.049, 15.62], [9.714, 5.149, 22.242], [7.968, 6.557, 21.754], [4.675, 0.671, 15.764], [9.796, 0.13, 20.079], [6.064, 0.082, 20.146], [7.965, 4.031, 21.949], [7.968, 9.28, 21.944], [4.488, 2.987, 18.144], [2.715, 6.518, 23.712], [7.883, 8.192, 18.049], [2.71, 1.264, 23.697], [0.964, 4.032, 21.954], [6.218, 6.515, 23.707], [9.577, 9.357, 18.359], [0.395, 0.845, 12.231], [4.46, 4.028, 21.944], [7.963, 2.56, 23.336], [9.712, 3.708, 23.768], [6.27, 9.442, 18.492], [4.988, 0.451, 17.84], [0.96, 6.56, 21.758], [9.19, 9.484, 11.719], [1.995, 0.04, 13.273], [6.136, 7.923, 19.883], [8.687, 5.149, 11.067], [0.488, 1.308, 16.362], [2.19, 4.353, 16.04], [6.16, 4.101, 18.599], [6.988, 7.109, 14.152], [9.442, 10.198, 16.309], [9.612, 5.485, 16.43], [9.842, 2.809, 16.47], [2.376, 6.491, 12.424], [9.908, 2.614, 19.412], [2.722, 3.966, 18.419], [1.646, 2.27, 17.81], [9.732, 7.923, 19.823], [5.315, 10.294, 12.255], [4.736, 6.765, 16.119], [0.462, 6.323, 14.203], [6.713, 6.234, 15.788], [7.947, 0.166, 18.366], [4.418, 5.125, 15.071]]}, "structure_after_r2SCAN": {"cell_angstrom": [10.5, 10.5, 29.0], "elements": "Si O O Si O O Si O O O O O O O O O O O Si Si O Si O O O O Si Si O O Si O O Si Si O Si O Si Si O O O O Si Si O O O O O O O Si Si O O O Si Si Si O O Si O O O Si O O O Si O O O O Hf O O O O Hf O O O O Hf O O O O O O Hf O Hf O O Hf O O O O Hf Hf Hf Hf Hf O Hf Hf Hf Hf O Hf Hf Hf O Hf O O O O Hf O Hf O O O O O O O O O O Hf O O Hf O Hf O O O Zr O Hg Zr O Zr Zr O O O O O Zr O O Hg Zr O O O O", "tags": "0010011010001101100100001001101110110010011110000110110111001001011101011112112111121122221212222122122211212111212211221112211122121222112221121111111111111111111111", "positions_angstrom": [[9.808, 4.388, 6.027], [6.827, 3.411, 7.821], [10.484, 7.141, 11.564], [0.954, 9.727, 6.474], [6.502, 7.398, 5.479], [4.958, 6.704, 9.887], [2.936, 4.454, 9.15], [2.878, 5.903, 8.383], [8.803, 7.71, 9.741], [0.759, 0.532, 5.489], [5.803, 4.938, 6.031], [9.678, 7.114, 7.482], [2.38, 7.153, 16.022], [1.121, 8.623, 13.454], [9.866, 4.404, 7.642], [3.17, 8.435, 9.151], [8.794, 0.424, 13.908], [4.779, 7.23, 7.316], [6.358, 0.833, 6.463], [7.403, 0.866, 10.418], [8.28, 4.0, 5.633], [10.03, 7.358, 5.919], [0.396, 3.266, 5.534], [7.738, 0.859, 7.361], [4.714, 5.375, 12.2], [0.888, 8.255, 5.793], [6.811, 3.658, 6.224], [9.984, 8.458, 10.717], [2.813, 9.826, 11.457], [4.859, 0.7, 7.179], [0.032, 3.7, 8.882], [2.789, 9.957, 15.858], [7.035, 6.316, 11.836], [3.263, 0.778, 7.613], [5.858, 3.349, 9.122], [2.828, 4.53, 10.727], [3.914, 7.117, 8.659], [10.159, 9.804, 7.496], [7.992, 10.026, 15.03], [6.037, 6.415, 6.674], [4.265, 3.652, 8.64], [7.882, 8.542, 14.373], [6.316, 1.962, 9.808], [1.592, 3.627, 8.706], [3.109, 5.048, 12.264], [0.844, 1.93, 6.339], [7.196, 6.24, 7.832], [6.655, 10.052, 5.482], [10.175, 5.834, 5.353], [2.703, 3.858, 13.258], [9.839, 3.771, 10.265], [2.39, 1.992, 6.902], [0.757, 9.142, 9.917], [9.347, 0.425, 12.393], [7.415, 8.677, 5.876], [8.189, 1.426, 11.71], [6.26, 4.498, 10.182], [2.892, 0.568, 9.193], [9.21, 0.554, 8.008], [8.287, 7.394, 8.251], [5.698, 5.787, 11.008], [6.299, 2.237, 5.618], [8.869, 8.301, 5.231], [2.37, 9.631, 9.964], [10.222, 1.77, 7.539], [3.862, 2.386, 15.239], [6.545, 10.023, 10.614], [3.156, 3.787, 14.87], [7.6, 8.695, 7.518], [8.792, 0.576, 9.521], [2.43, 9.941, 7.143], [0.945, 7.112, 12.964], [5.903, 2.459, 19.832], [0.657, 4.975, 17.98], [7.446, 5.214, 18.063], [5.893, 8.755, 23.568], [4.147, 1.297, 19.459], [2.384, 2.525, 19.815], [2.395, 8.758, 23.57], [2.424, 5.223, 19.88], [9.349, 5.211, 19.845], [0.598, 5.908, 16.035], [4.31, 8.071, 17.612], [4.14, 6.353, 21.565], [2.272, 7.67, 19.177], [1.23, 1.271, 14.564], [4.138, 2.355, 23.142], [9.391, 6.316, 23.527], [0.641, 9.077, 21.756], [2.391, 3.503, 23.579], [4.167, 5.39, 17.821], [5.889, 1.062, 23.512], [0.289, 7.59, 17.41], [2.392, 10.192, 22.036], [0.634, 1.107, 21.557], [5.893, 10.193, 22.04], [4.137, 1.102, 21.556], [4.981, 7.752, 14.275], [9.393, 10.197, 22.042], [9.393, 8.76, 23.574], [0.641, 10.17, 17.827], [4.142, 9.075, 21.751], [7.642, 1.106, 21.56], [4.143, 7.609, 23.146], [2.156, 8.677, 17.354], [7.772, 1.475, 19.452], [0.639, 2.355, 23.147], [0.811, 1.153, 19.422], [5.886, 3.504, 23.569], [0.537, 6.454, 19.436], [7.64, 6.599, 19.457], [9.079, 3.98, 17.715], [7.644, 7.609, 23.147], [4.025, 0.162, 13.639], [5.89, 4.943, 22.046], [2.39, 4.944, 22.052], [4.071, 6.654, 19.45], [7.395, 2.744, 17.851], [0.642, 7.611, 23.152], [9.39, 1.064, 23.517], [5.767, 5.23, 19.956], [2.507, -0.028, 19.816], [6.479, 0.027, 15.394], [9.392, 4.946, 22.053], [7.645, 6.355, 21.564], [4.461, 0.563, 15.668], [9.492, -0.052, 19.877], [5.747, -0.097, 19.963], [7.642, 3.829, 21.759], [7.646, 9.078, 21.754], [4.161, 2.79, 17.963], [2.392, 6.316, 23.523], [7.586, 8.008, 17.904], [2.387, 1.062, 23.507], [0.641, 3.83, 21.764], [5.895, 6.313, 23.517], [9.274, 9.176, 18.196], [0.39, 0.735, 12.165], [4.137, 3.826, 21.754], [7.64, 2.357, 23.146], [9.389, 3.506, 23.579], [5.966, 9.231, 18.359], [4.666, 0.24, 17.673], [0.638, 6.358, 21.569], [9.148, 9.435, 11.668], [1.952, -0.075, 13.358], [5.818, 7.722, 19.714], [8.734, 5.254, 11.208], [0.17, 1.168, 16.19], [1.958, 4.224, 15.888], [5.841, 3.913, 18.412], [6.723, 7.01, 14.108], [9.16, 10.019, 16.179], [9.313, 5.272, 16.191], [9.48, 2.61, 16.262], [2.343, 6.446, 12.436], [9.58, 2.424, 19.199], [2.408, 3.795, 18.242], [1.306, 2.121, 17.625], [9.44, 7.733, 19.644], [5.266, 10.256, 12.154], [4.415, 6.643, 15.988], [0.258, 6.163, 14.028], [6.419, 6.247, 15.79], [7.619, -0.023, 18.182], [4.231, 4.977, 14.923]]}, "run_times": ["melt and quench of 2 cells with the learned potential PET-MAD, 64 runs (166 atoms): 2,075 to 6,027 s each on 4 vCPUs (AMD EPYC, Intel Xeon).", "r²SCAN relaxation, 120 runs (166 atoms): 161 to 1,134 s each on 16 vCPUs (AMD EPYC, Intel Xeon).", "HSE06 single point, 3 runs (166 atoms): 475 to 554 s each on 16 vCPUs (AMD EPYC)."]}